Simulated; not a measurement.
{"formula": "Rb3Np3ZrSe8", "space_group": "R-3m", "property": "relaxed structure and formation energy", "method": {"name": "r²SCAN+rVV10", "program": "dft", "known_error": "On compounds of Pa to Cm in our tests, with or without rVV10, it missed over 50 measured formation enthalpies by 0.07 to 0.08 eV per atom and 147 volumes by 2.2% on average."}, "notes": ["A learned potential took the relaxation's first steps, and DFT finished it. No distortion of lower symmetry was looked for, except any that an order of spins or orbitals brings, so the crystal may be unstable against one.", "The values with spin–orbit coupling rest on a further run, with no atom moved and the spins started along c. All the others leave it out. With Pa to Cm we haven't tested the coupling's effect on the formation energy against measurement, and it can differ much between functionals and between programs.", "The hull is built from a list of measured and predicted phases of these elements, in the same method. Most of those were relaxed by a learned potential and then loosely by DFT, which in a few left the potential's cell as it was.", "In our tests the cohesive energies of 22 transition metals missed by 0.4 eV per atom on average, and a compound carries its elements' errors in proportion.", "In our tests the cohesive energies of Th to Cm missed by up to 1 eV per atom.", "A label such as Se1 counts that element's sites, in the structure's order.", "The formation energy is relative to bcc Rb, α-Np, ω-Zr (lower in r²SCAN+rVV10 than its usual form) and trigonal Se.", "Our list of phases has no other structure of this formula, so none was compared.", "A partly filled 5f shell has several states in r²SCAN, and a calculation can end in one that is up to 0.1 eV per atom above the lowest, with another gap and another ranking of the magnetic orders.", "The moments on neptunium are the spins alone, without the orbital moment, which opposes the spin and is usually as large or larger. The real moments on neptunium, and their order, may be quite different, or they may vanish.", "Neptunium has no stable isotope, so this crystal is radioactive.", "Its two gaps alone don't show whether spin–orbit coupling has inverted the bands.", "With spin–orbit coupling a gap in r²SCAN+rVV10 is usually too narrow, unless the bands are inverted, so it needn't be nearer the real one than the gap without.", "r²SCAN+rVV10 can choose the wrong magnetic order, or give one to a crystal that really has none."], "caution": "Some of these results are doubtful; see the notes after them.", "structure": {"cell": {"a": 8.415, "c": 24.062}, "sites": [["Rb", "9d", 0.5, 0, 0.5], ["Np", "9e", 0.5, 0, 0], ["Zr", "3a", 0, 0, 0], ["Se", "6c", 0, 0, 0.2659], ["Se", "18h", 0.1559, 0.8441, 0.0636]], "relaxed_in": "r²SCAN+rVV10", "before_relaxation": {"source": "a calculated one from the Alexandria database", "space_group": "R-3m", "cell": {"a": 8.331, "c": 24.492}, "sites": [["Rb", "9d", 0.5, 0, 0.5], ["Np", "9e", 0.5, 0, 0], ["Zr", "3a", 0, 0, 0], ["Se", "6c", 0, 0, 0.2679], ["Se", "18h", 0.1594, 0.8406, 0.063]]}}, "values": {"formation_energy_eV_per_atom": -1.745, "energy_above_hull_meV_per_atom": 4, "cohesive_energy_eV_per_atom": 4.73, "band_gap_eV": 0.46, "gap_is_direct": true, "least_direct_gap_eV": 0.46, "density_g_per_cm3": 5.71, "volume_Å3_per_atom": 32.79, "magnetic_order": "ferromagnetic", "kind_of_order_is_decided_in_this_method": false, "net_moment_μB_per_formula_unit": 12.0, "formation_energy_with_spin_orbit_eV_per_atom": -1.705, "band_gap_with_spin_orbit_eV": 0.15, "dimensions_of_bonding": 3, "is_polar": false, "nearest_neighbours_Å": {"Zr–Se": 2.74, "Np–Se": 2.92, "Rb–Se": 3.41}, "neighbours": {"Rb": "6 Se (2 at 3.41 and 4 at 3.42 Å)", "Np": "6 Se (2 at 2.92 and 4 at 2.94 Å) [NpSe₆ octahedron, angles 81 to 99°]", "Zr": "6 Se at 2.74 Å [ZrSe₆ octahedron]", "Se1": "3 Np at 2.92 Å and 3 Rb at 3.41 Å", "Se2": "1 Zr at 2.74 Å, 2 Np at 2.94 Å and 2 Rb at 3.42 Å"}, "lowest_mixture_of_other_formulas": [{"formula": "RbNpSe2", "space_group": "R-3m", "share_of_atoms": 0.8, "formation_energy_eV_per_atom": -1.794, "structure_is_from": "Alexandria"}, {"formula": "ZrSe2", "space_group": "P-3m1", "share_of_atoms": 0.2, "formation_energy_eV_per_atom": -1.57, "structure_is_from": "the Materials Project"}], "energy_above_that_mixture_meV_per_atom": 4}, "notes_on_the_results": {"notes": ["Through its 6 Se, Np shares edges with 4 Np and 2 Zr. Through its 6 Se, Zr shares edges with 6 Np. That count leaves out Rb.", "The magnetic order is undecided, since the lowest states are too close to rank with confidence.", "The gap depends on the order: in r²SCAN+rVV10 and on the same k-points, another state, with opposed spins and no net moment, has a gap that is 0.08 eV wider.", "The band gap is direct, at Γ. Both edges of the gap belong to the majority spin. r²SCAN puts the filled 5f levels of neptunium too high and the empty ones too low, so the real gap may be much wider than r²SCAN's.", "A run with spin–orbit coupling can settle in several states, so it was started both afresh and from the saved density of a run without the coupling. The start from the density gives the values with the coupling, since it ended 152 meV per Np atom below the fresh start, which had no gap, or one under 0.05 eV. These starts can't rule out a still lower state. Each run that read the density was on the DFT code, and its time includes a repeat of the run that saved it."]}, "run_times": {"relaxation_and_ground_state": ["The learned potential PET-OMat, first guess at the structure, which DFT may not use (15 atoms): 10 s on 4 vCPUs (AMD EPYC).", "r²SCAN+rVV10 single point (15 atoms, 25 k-points, spin-polarised): 8.8 min on 4 vCPUs (Intel Xeon).", "r²SCAN+rVV10 single point, 10 runs (spin-polarised): from 74 s (15 atoms, 50 k-points, light settings) to 15 min (30 atoms, 49 k-points) on 16 vCPUs, summing to 65 min.", "r²SCAN+rVV10 single point (60 atoms, 16 k-points, spin-polarised, light settings): 43 min on 32 vCPUs (Intel Xeon).", "r²SCAN+rVV10 relaxation (15 atoms, 50 k-points, spin-polarised, 7 steps): 16 min on 16 vCPUs (Intel Xeon).", "r²SCAN+rVV10 single point with band energies, 3 runs (15 atoms, spin-polarised): from 3.0 min (98 k-points, bands at 3 k-points) to 8.5 min (98 k-points, bands at 48 k-points) on 16 vCPUs, summing to 15 min.", "r²SCAN+rVV10+SOC single point with band energies, 3 runs (15 atoms, 25 k-points): from 7.6 min (bands at 9 k-points) to 17 min (with a search for the band edges over many further k-points) on 16 vCPUs (Intel Xeon), summing to 36 min.", "Together these used 59 vCPU-hours."]}}